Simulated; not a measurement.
{"formula": "C16H18Cu3N2O18P4", "space_group": "P-1", "property": "relaxed structure and formation energy", "method": {"name": "r²SCAN+rVV10", "program": "dft", "known_error": "On molecular and organic crystals with hydrogen in our tests, none with a Hubbard U, it put 14 formation energies 0.1 eV per atom below their measured enthalpies, and made volumes 5% too small, on average. Its competing phases and elements may have used any of our builds. Put on one zero, their energies agreed within 0.13 meV per atom in nine of ten, but about one magnetic run in fifty ended in another state."}, "notes": ["The hull is built from a list of measured and predicted phases of these elements, in the same method. Most of those were relaxed by a learned potential and then loosely by DFT, which in a few left the potential's cell as it was.", "In our tests the cohesive energies of 22 transition metals missed by 0.4 eV per atom on average, and a compound carries its elements' errors in proportion.", "The formation energy leaves out zero-point energy, which matters with so much hydrogen, and in our tests those of compounds rich in N–H bonds lay 0.06 to 0.19 eV per atom below their measured enthalpies.", "An organic compound can lie far above the hull and still keep, since its bonds change only over high barriers.", "The groups are judged by their atoms' distances, and leave out bonds to metals.", "A label such as H1 counts that element's sites, in the structure's order.", "The formation energy is relative to N₂ molecules, H₂ molecules, fcc Cu, graphite, black P (measured enthalpies usually start from red P or else from white P, which lies higher) and O₂ molecules.", "Our list of phases has no other structure of this formula, so none was compared.", "r²SCAN binds monovalent Cu in oxides too weakly against divalent Cu and the metal, by about 0.1 eV for each Cu atom in our test against measurement. So it makes Cu₂O unstable against CuO and Cu, though the real one is stable.", "Its gap is called direct or indirect in the zone of the magnetic cell, which is twice as large as the crystal's primitive cell and folds its bands.", "Without a U, the gap in r²SCAN+rVV10 of a compound with moments on an open d shell can be several times too narrow.", "r²SCAN+rVV10 can choose the wrong magnetic order, or give one to a crystal that really has none."], "values": {"formation_energy_eV_per_atom": -0.802, "energy_above_hull_meV_per_atom": 209, "cohesive_energy_eV_per_atom": 4.95, "band_gap_eV": 1.72, "gap_is_direct": true, "least_direct_gap_eV": 1.72, "density_g_per_cm3": 2.36, "volume_Å3_per_atom": 9.71, "magnetic_order": "antiferromagnetic", "kind_of_order_is_decided_in_this_method": true, "net_moment_μB_per_formula_unit": 0.0, "covalent_groups_of_non_metals_per_formula_unit": {"C7H9NO7P2": 2, "C2O4": 1}, "dimensions_of_bonding": 2, "is_polar": false, "nearest_neighbours_Å": {"H–O": 0.98, "N–H": 1.04, "H–C": 1.08, "C–O": 1.25, "C–C": 1.38, "P–O": 1.51, "Cu–O": 1.91}, "neighbours": {"N": "1 H at 1.04 Å and 2 C at 1.34 Å (C–N–C 123°)", "H1 and H5": "1 O at 0.98 to 1.01 Å, facing 1 O at 1.54 to 1.71 Å (O–H···O 166 to 179°)", "H2, H3, H6, H7, H8 and H9": "1 C at 1.08 to 1.09 Å", "H4": "1 N at 1.04 Å, facing 1 O at 1.78 Å (N–H···O 176°)", "Cu1": "4 O (2 at 1.91 and 2 at 1.94 Å) [CuO₄ square, angles 86 to 94°]", "Cu2": "5 O at 1.94 to 2.20 Å [CuO₅ square pyramid]", "C1": "1 O at 1.42 Å, 1 C at 1.54 Å (O–C–C 108°) and 2 P at 1.85 Å", "C2 and C6": "1 H at 1.08 Å, 1 N at 1.34 Å and 1 C at 1.38 Å (N–C–C 119 to 120°)", "C3 and C5": "1 H at 1.08 Å and 2 C at 1.38 to 1.40 Å (C–C–C 119 to 120°)", "C4": "2 H at 1.09 Å (108° apart) and 2 C at 1.49 and 1.54 Å (C–C–C 115°)", "C7": "2 O at 1.25 and 1.26 Å (126° apart) and 1 C at 1.53 Å", "C8": "3 C (1 at 1.38, 1 at 1.40 and 1 at 1.49 Å)", "P1 and P2": "3 O at 1.51 to 1.57 Å and 1 C at 1.85 Å", "O1, O2, O4 and O6": "1 P at 1.52 to 1.53 Å and 1 Cu at 1.91 to 1.94 Å (P–O–Cu 125 to 138°)", "O3": "1 P at 1.51 Å and 1 Cu at 2.20 Å (P–O–Cu 120°)", "O5": "1 H at 1.01 Å and 1 P at 1.57 Å", "O7": "1 H at 0.98 Å and 1 C at 1.42 Å", "O8 and O9": "1 C at 1.25 to 1.26 Å and 1 Cu at 1.97 to 2.00 Å (C–O–Cu 108 to 109°)"}, "lowest_mixture_of_other_formulas": [{"formula": "NH4(H3PO4)(H2PO4)", "space_group": "P2_1/c", "share_of_atoms": 0.656, "formation_energy_eV_per_atom": -1.438, "structure_is_from": "the Materials Project"}, {"formula": "C", "share_of_atoms": 0.246}, {"formula": "CO2", "space_group": "Pa-3", "share_of_atoms": 0.049, "formation_energy_eV_per_atom": -1.384, "structure_is_from": "the Materials Project"}, {"formula": "Cu", "share_of_atoms": 0.049}], "energy_above_that_mixture_meV_per_atom": 209}, "measured": ["The calculation began from the structure of COD 7208235 (Li et al., CrystEngComm, 2012, doi:10.1039/c2ce25249j).", "Measured: volume 10.15 Å³/atom (295 K, diffraction)."], "structure": {"cell": {"a": 8.381, "b": 8.936, "c": 9.492, "alpha": 110.01, "beta": 101.42, "gamma": 108.92}, "sites": [["N", "2i", 0.3122, 0.542, 0.9875], ["H", "2i", 0.1334, 0.5157, 0.6103], ["H", "2i", 0.123, 0.3937, 0.0537], ["H", "2i", 0.1776, 0.6586, 0.2982], ["H", "2i", 0.2818, 0.4314, 0.8842], ["H", "2i", 0.1589, 0.9006, 0.4754], ["H", "2i", 0.3571, 0.9895, 0.9353], ["H", "2i", 0.4058, 0.9527, 0.3519], ["H", "2i", 0.4294, 0.878, 0.7859], ["H", "2i", 0.4963, 0.3074, 0.0739], ["Cu", "1a", 0, 0, 0], ["Cu", "2i", 0.2717, 0.25, 0.5262], ["C", "2i", 0.1998, 0.9131, 0.693], ["C", "2i", 0.2189, 0.5252, 0.085], ["C", "2i", 0.2517, 0.6723, 0.2187], ["C", "2i", 0.3817, 0.9804, 0.8247], ["C", "2i", 0.3804, 0.8349, 0.2492], ["C", "2i", 0.4383, 0.6962, 0.014], ["C", "2i", 0.4792, 0.4383, 0.4128], ["C", "2i", 0.4775, 0.8481, 0.1467], ["P", "2i", 0.0443, 0.7202, 0.7046], ["P", "2i", 0.1035, 0.0756, 0.7327], ["O", "2i", 0.0106, 0.7887, 0.8602], ["O", "2i", 0.0925, 0.0127, 0.38], ["O", "2i", 0.118, 0.3831, 0.4478], ["O", "2i", 0.1227, 0.1396, 0.9086], ["O", "2i", 0.1467, 0.6039, 0.7183], ["O", "2i", 0.2157, 0.234, 0.7103], ["O", "2i", 0.2249, 0.8627, 0.5433], ["O", "2i", 0.387, 0.2771, 0.3661], ["O", "2i", 0.4584, 0.4906, 0.67]], "relaxed_in": "r²SCAN+rVV10", "before_relaxation": {"source": "a measured one from the Crystallography Open Database", "space_group": "P-1", "cell": {"a": 8.689, "b": 9.088, "c": 9.476, "alpha": 109.94, "beta": 100.8, "gamma": 110.26}, "sites": [["N", "2i", 0.3128, 0.5408, 0.9899], ["H", "2i", 0.1249, 0.5398, 0.6258], ["H", "2i", 0.1383, 0.4176, 0.0656], ["H", "2i", 0.1962, 0.6632, 0.2919], ["H", "2i", 0.2878, 0.4488, 0.9054], ["H", "2i", 0.2908, 0.9594, 0.5396], ["H", "2i", 0.3572, 0.9995, 0.924], ["H", "2i", 0.4156, 0.9331, 0.3413], ["H", "2i", 0.417, 0.8982, 0.7958], ["H", "2i", 0.4976, 0.3031, 0.0563], ["Cu", "1a", 0, 0, 0], ["Cu", "2i", 0.2609, 0.2533, 0.5233], ["C", "2i", 0.1992, 0.9193, 0.696], ["C", "2i", 0.2243, 0.5259, 0.0873], ["C", "2i", 0.2607, 0.6721, 0.2208], ["C", "2i", 0.376, 0.9859, 0.8246], ["C", "2i", 0.3903, 0.8329, 0.2515], ["C", "2i", 0.4398, 0.6927, 0.0168], ["C", "2i", 0.4806, 0.4378, 0.4127], ["C", "2i", 0.4807, 0.8424, 0.1479], ["P", "2i", 0.0452, 0.725, 0.7047], ["P", "2i", 0.1048, 0.0765, 0.7349], ["O", "2i", 0.0096, 0.7902, 0.8576], ["O", "2i", 0.0844, 0.0165, 0.3765], ["O", "2i", 0.1102, 0.3784, 0.449], ["O", "2i", 0.1242, 0.1411, 0.9103], ["O", "2i", 0.1422, 0.6121, 0.7191], ["O", "2i", 0.2135, 0.2323, 0.7108], ["O", "2i", 0.2199, 0.8693, 0.5425], ["O", "2i", 0.3813, 0.2796, 0.3644], ["O", "2i", 0.4493, 0.4935, 0.6676]]}}, "notes_on_the_results": {"notes": ["DFT reaches this structure both by itself and after a learned potential has taken the relaxation's first steps. No distortion of lower symmetry was looked for, except any that an order of spins or orbitals brings, so the crystal may be unstable against one.", "Through its 4 O, Cu1 shares corners with 4 P. Through its 5 O, Cu2 shares corners with 3 P. Through its 3 O, P1 shares corners with 2 Cu. Through its 3 O, P2 shares corners with 3 Cu. That count leaves out N and C.", "The strongest bonds, judged by their lengths, form layers, and the shortest contact between those is H–O at 1.54 Å. Between atoms other than H it is O–O at 2.55 Å."]}, "run_times": {"relaxation_and_ground_state": ["The learned potential PET-MAD, first guess at the structure, which DFT may not use (61 atoms): 31 s on 4 vCPUs (Intel Xeon).", "r²SCAN+rVV10 single point, 24 runs: from 10 s (61 atoms, 18 k-points, light settings) to 27 s (61 atoms, 18 k-points, spin-polarised, light settings) on 16 vCPUs (AMD EPYC), summing to 8.1 min.", "r²SCAN+rVV10 relaxation, 5 runs (spin-polarised): from 66 s (61 atoms, 18 k-points, 12 steps) to 95 s (61 atoms, 3×3×3 k-mesh, 13 steps) on 16 vCPUs (AMD EPYC), summing to 6.4 min.", "r²SCAN+rVV10 single point with band energies, 2 runs (122 atoms, 40 k-points, spin-polarised): 2.9 min (bands at 52 k-points) and 3.1 min (bands at 61 k-points) on 16 vCPUs (AMD EPYC).", "Together these used 5.5 vCPU-hours."]}}